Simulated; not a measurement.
{"formula": "Ca5AgO6", "space_group": "C2/m", "property": "electronic permittivity and Born charges", "method": {"name": "HSE06 perturbation theory, with the ions held, on the structure from r²SCAN, in its magnetic order", "program": "dft", "known_error": "In our tests of HSE06 on 15 magnetic insulators, beside four in which it gave no value or didn't finish, the electronic permittivity was typically 6% from the measured one, and no crystal's mean error was much over 10%, except in two compounds of Eu, whose values were 20 and 51% too high, but no tested crystal had a moment on a 4d or 5d metal."}, "notes": ["The indices and the reflectance, at normal incidence, hold well below the gap and above the vibrations, and the polarisability is by Clausius and Mossotti's relation. A single permittivity is a mean over directions, and the single index and the reflectance follow from the mean electronic permittivity. The principal indices are listed lowest first, and the birefringence is their spread.", "Tensors have x along a and y in the plane of a and b, and a Born tensor is that of the atom at its site's listed position, with a row for each direction of the field. An element's sites are numbered in the structure's order.", "The structure's stability wasn't tested in HSE06.", "The remaining notes are on the crystal's structure and ground state.", "r²SCAN can choose the wrong magnetic order, or give one to a crystal that really has none."], "caution": "Some of these results are doubtful; see the notes after them.", "values": {"electronic_permittivity": 4.56, "refractive_index": 2.13, "principal_refractive_indices": [1.865, 2.245, 2.271], "birefringence": 0.406, "reflectance_below_the_gap": 0.131, "electronic_polarisability_Å3_per_formula_unit": 21.2, "electronic_permittivity_tensor": [[3.96, 0, 0.72], [0, 5.16, 0], [0.72, 0, 4.56]], "born_charges_e": [{"site": "Ag", "mean": 1.75, "tensor": [[1.53, 0, 0.21], [0, 2.02, 0], [0.26, 0, 1.7]]}, {"site": "Ca1", "mean": 2.28, "tensor": [[2.65, 0, 0.34], [0, 1.29, 0], [0.31, 0, 2.91]]}, {"site": "Ca2", "mean": 2.28, "tensor": [[2.38, 0, -0.31], [0, 2.77, 0], [0.15, 0, 1.69]]}, {"site": "Ca3", "mean": 2.66, "tensor": [[2.2, 0, 0.4], [0, 2.84, 0], [-0.05, 0, 2.94]]}, {"site": "O1", "mean": -2.43, "tensor": [[-2.44, 0, -0.02], [0, -2.42, 0], [-0.04, 0, -2.44]]}, {"site": "O2", "mean": -2.27, "tensor": [[-2.12, -0.28, -0.17], [-0.19, -2.43, -0.4], [-0.18, -0.4, -2.25]]}]}, "structure": {"cell": {"a": 5.944, "b": 9.978, "c": 5.945, "beta": 112.01}, "sites": [["Ag", "2a", 0, 0, 0], ["Ca", "2d", 0, 0.5, 0.5], ["Ca", "4g", 0, 0.3359, 0], ["Ca", "4h", 0, 0.1619, 0.5], ["O", "4i", 0.2662, 0, 0.7306], ["O", "8j", 0.2445, 0.1669, 0.2465]], "relaxed_in": "r²SCAN", "starting_structure": "a calculated one from the Alexandria database"}, "ground_state": {"method": "r²SCAN", "program": "dft", "energy_above_hull_meV_per_atom": 40, "magnetic_order": "antiferromagnetic"}, "notes_on_the_results": {"notes": ["Where the gap without exact exchange is narrow or closed, as it is here, HSE06's electronic permittivity can be far off.", "The remaining notes are on the crystal's structure and ground state.", "Without a U, the gap in r²SCAN of a compound with moments on an open d shell can be several times too narrow."]}, "run_times": {"this_property": ["HSE06 single point (24 atoms, 32 k-points, spin-polarised): 59 s on 16 vCPUs (Intel Xeon).", "HSE06 DFPT permittivity and Born charges with their ground state (24 atoms, 32 k-points, further k-points of its own for the field's response, spin-polarised): 19 min on 32 vCPUs (Intel Xeon).", "Together these used 10 vCPU-hours."]}}